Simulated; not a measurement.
{"series": "the step X–Cl + H₂O → X–OH + HCl (X is the site's own atom), at the dangling bonds in a stack of SiO₂ on Si(001) (model 2)", "what_changes": "the site", "about": "These values are gathered from the members' own records, and the series may have further members that aren't given here. A pair of members is compared in the methods that have both. The methods disagree on it if two put it in opposite orders, each by more than any stated margin, and it's otherwise too close to tell if one is within that margin. Signs are counted likewise. A percentage is null where the mean size is within the margin. Agreement between methods doesn't show that they're right.", "quantities": [{"quantity": "the barrier from the start, in eV", "methods_and_checks": ["Plane-wave PAW DFT, with waves that fade out about a cutoff of 510 eV and end at 561, the one k-point (¼, ¼, ¼) and 0.01 eV of Gaussian smearing. A learned potential proposed each route, and r²SCAN and HSE06 each relaxed its ends and its elastic band, unless a member's note says otherwise. The other hybrids are single points on HSE06's path, and the other functionals on r²SCAN's. Each member has its own lowest route, so the partner atoms can differ, as well as what the series changes. A route has a start and an end. Each is this route's own local minimum, with the reactants or the products side by side, and their lowest form can lie well under it. A site alone was relaxed once from the clean stack's structure, with no search for lower forms. Against 10 measured activation energies of H₂'s reaction with dangling bonds and of the H's loss, with zero-point terms, HSE06 was 0.35 eV off on average (16% of their size). That missed our marks, but beat predicting no change between like cases. The others' mean misses were: HISS 0.36 eV (17%), r²SCAN 0.39 eV (18%). At the Si and Ge of a channel, its barriers counted from H₂ in the gas were on average 0.33 eV too low (21%), and its energies to free an H atom 0.48 eV too high (18%). Some of the measured barriers count from H₂ dissolved in the oxide, which could move that first error by 0.1 eV (6%) either way. Those are all in Si, SiGe, SiC or SiO₂, and no other material's, passivant's or step's energy was checked."], "members": [{"member": "a dangling bond on Si, backed by three O, at H141, 2.6 Å into the amorphous SiO₂ from interface 1, Si(001) under SiO₂", "HSE06": 1.07, "HISS": 1.07, "r²SCAN": 1.13, "r²SCAN+rVV10": 1.14, "RPBE": 1.25}, {"member": "a dangling bond on Si, backed by two O and one Si, at H134, 0.9 Å into the amorphous SiO₂ from interface 1, Si(001) under SiO₂", "HSE06": 1.45, "HISS": 1.53, "r²SCAN": 1.43, "r²SCAN+rVV10": 1.42, "RPBE": 1.56}], "agreement": {"margin": 0.05, "all methods": {"on_each_member's_sign": {"agree": 2, "disagree": 0}, "on_each_pair's_order": {"agree": 1, "disagree": 0}}, "HISS against HSE06": {"on_each_member's_sign": {"agree": 2, "disagree": 0}, "on_each_pair's_order": {"agree": 1, "disagree": 0}, "mean_difference": 0.04, "mean_absolute_difference_as_percent_of_the_mean_size": 3.2, "mean_absolute_difference_in_changes_between_members_as_percent_of_their_mean_size": 21.1}, "r²SCAN against HSE06": {"on_each_member's_sign": {"agree": 2, "disagree": 0}, "on_each_pair's_order": {"agree": 1, "disagree": 0}, "mean_difference": 0.02, "mean_absolute_difference_as_percent_of_the_mean_size": 3.2, "mean_absolute_difference_in_changes_between_members_as_percent_of_their_mean_size": 21.1}, "r²SCAN+rVV10 against HSE06": {"on_each_member's_sign": {"agree": 2, "disagree": 0}, "on_each_pair's_order": {"agree": 1, "disagree": 0}, "mean_difference": 0.02, "mean_absolute_difference_as_percent_of_the_mean_size": 4.0, "mean_absolute_difference_in_changes_between_members_as_percent_of_their_mean_size": 26.3}, "RPBE against HSE06": {"on_each_member's_sign": {"agree": 2, "disagree": 0}, "on_each_pair's_order": {"agree": 1, "disagree": 0}, "mean_difference": 0.145, "mean_absolute_difference_as_percent_of_the_mean_size": 11.5, "mean_absolute_difference_in_changes_between_members_as_percent_of_their_mean_size": 18.4}}}, {"quantity": "the reverse barrier, in eV", "methods_and_checks": ["Plane-wave PAW DFT, with waves that fade out about a cutoff of 510 eV and end at 561, the one k-point (¼, ¼, ¼) and 0.01 eV of Gaussian smearing. A learned potential proposed each route, and r²SCAN and HSE06 each relaxed its ends and its elastic band, unless a member's note says otherwise. The other hybrids are single points on HSE06's path, and the other functionals on r²SCAN's. Each member has its own lowest route, so the partner atoms can differ, as well as what the series changes. A route has a start and an end. Each is this route's own local minimum, with the reactants or the products side by side, and their lowest form can lie well under it. A site alone was relaxed once from the clean stack's structure, with no search for lower forms. Against 10 measured activation energies of H₂'s reaction with dangling bonds and of the H's loss, with zero-point terms, HSE06 was 0.35 eV off on average (16% of their size). That missed our marks, but beat predicting no change between like cases. The others' mean misses were: HISS 0.36 eV (17%), r²SCAN 0.39 eV (18%). At the Si and Ge of a channel, its barriers counted from H₂ in the gas were on average 0.33 eV too low (21%), and its energies to free an H atom 0.48 eV too high (18%). Some of the measured barriers count from H₂ dissolved in the oxide, which could move that first error by 0.1 eV (6%) either way. Those are all in Si, SiGe, SiC or SiO₂, and no other material's, passivant's or step's energy was checked."], "members": [{"member": "a dangling bond on Si, backed by three O, at H141, 2.6 Å into the amorphous SiO₂ from interface 1, Si(001) under SiO₂", "HSE06": 1.48, "HISS": 1.46, "r²SCAN": 1.55, "r²SCAN+rVV10": 1.55, "RPBE": 1.84}, {"member": "a dangling bond on Si, backed by two O and one Si, at H134, 0.9 Å into the amorphous SiO₂ from interface 1, Si(001) under SiO₂", "HSE06": 1.66, "HISS": 1.77, "r²SCAN": 1.65, "r²SCAN+rVV10": 1.63, "RPBE": 1.7}], "agreement": {"margin": 0.05, "all methods": {"on_each_member's_sign": {"agree": 2, "disagree": 0}, "on_each_pair's_order": {"agree": 0, "disagree": 1}}, "HISS against HSE06": {"on_each_member's_sign": {"agree": 2, "disagree": 0}, "on_each_pair's_order": {"agree": 1, "disagree": 0}, "mean_difference": 0.045, "mean_absolute_difference_as_percent_of_the_mean_size": 4.1, "mean_absolute_difference_in_changes_between_members_as_percent_of_their_mean_size": 72.2}, "r²SCAN against HSE06": {"on_each_member's_sign": {"agree": 2, "disagree": 0}, "on_each_pair's_order": {"agree": 1, "disagree": 0}, "mean_difference": 0.03, "mean_absolute_difference_as_percent_of_the_mean_size": 2.5, "mean_absolute_difference_in_changes_between_members_as_percent_of_their_mean_size": 44.4}, "r²SCAN+rVV10 against HSE06": {"on_each_member's_sign": {"agree": 2, "disagree": 0}, "on_each_pair's_order": {"agree": 1, "disagree": 0}, "mean_difference": 0.02, "mean_absolute_difference_as_percent_of_the_mean_size": 3.2, "mean_absolute_difference_in_changes_between_members_as_percent_of_their_mean_size": 55.6}, "RPBE against HSE06": {"on_each_member's_sign": {"agree": 2, "disagree": 0}, "on_each_pair's_order": {"agree": 0, "disagree": 1}, "mean_difference": 0.2, "mean_absolute_difference_as_percent_of_the_mean_size": 12.7, "mean_absolute_difference_in_changes_between_members_as_percent_of_their_mean_size": 177.8}}}, {"quantity": "the reaction energy, in eV", "methods_and_checks": ["Plane-wave PAW DFT, with waves that fade out about a cutoff of 510 eV and end at 561, the one k-point (¼, ¼, ¼) and 0.01 eV of Gaussian smearing. A learned potential proposed each route, and r²SCAN and HSE06 each relaxed its ends and its elastic band, unless a member's note says otherwise. The other hybrids are single points on HSE06's path, and the other functionals on r²SCAN's. Each member has its own lowest route, so the partner atoms can differ, as well as what the series changes. A route has a start and an end. Each is this route's own local minimum, with the reactants or the products side by side, and their lowest form can lie well under it. A site alone was relaxed once from the clean stack's structure, with no search for lower forms. Against 10 measured activation energies of H₂'s reaction with dangling bonds and of the H's loss, with zero-point terms, HSE06 was 0.35 eV off on average (16% of their size). That missed our marks, but beat predicting no change between like cases. The others' mean misses were: HISS 0.36 eV (17%), r²SCAN 0.39 eV (18%). At the Si and Ge of a channel, its barriers counted from H₂ in the gas were on average 0.33 eV too low (21%), and its energies to free an H atom 0.48 eV too high (18%). Some of the measured barriers count from H₂ dissolved in the oxide, which could move that first error by 0.1 eV (6%) either way. Those are all in Si, SiGe, SiC or SiO₂, and no other material's, passivant's or step's energy was checked."], "members": [{"member": "a dangling bond on Si, backed by three O, at H141, 2.6 Å into the amorphous SiO₂ from interface 1, Si(001) under SiO₂", "HSE06": -0.41, "HISS": -0.39, "r²SCAN": -0.42, "r²SCAN+rVV10": -0.41, "RPBE": -0.59}, {"member": "a dangling bond on Si, backed by two O and one Si, at H134, 0.9 Å into the amorphous SiO₂ from interface 1, Si(001) under SiO₂", "HSE06": -0.21, "HISS": -0.24, "r²SCAN": -0.22, "r²SCAN+rVV10": -0.21, "RPBE": -0.14}], "agreement": {"margin": 0.05, "all methods": {"on_each_member's_sign": {"agree": 2, "disagree": 0}, "on_each_pair's_order": {"agree": 1, "disagree": 0}}, "HISS against HSE06": {"on_each_member's_sign": {"agree": 2, "disagree": 0}, "on_each_pair's_order": {"agree": 1, "disagree": 0}, "mean_difference": -0.005, "mean_absolute_difference_as_percent_of_the_mean_size": 8.1, "mean_absolute_difference_in_changes_between_members_as_percent_of_their_mean_size": 25.0}, "r²SCAN against HSE06": {"on_each_member's_sign": {"agree": 2, "disagree": 0}, "on_each_pair's_order": {"agree": 1, "disagree": 0}, "mean_difference": -0.01, "mean_absolute_difference_as_percent_of_the_mean_size": 3.2, "mean_absolute_difference_in_changes_between_members_as_percent_of_their_mean_size": 0.0}, "r²SCAN+rVV10 against HSE06": {"on_each_member's_sign": {"agree": 2, "disagree": 0}, "on_each_pair's_order": {"agree": 1, "disagree": 0}, "mean_difference": 0.0, "mean_absolute_difference_as_percent_of_the_mean_size": 0.0, "mean_absolute_difference_in_changes_between_members_as_percent_of_their_mean_size": 0.0}, "RPBE against HSE06": {"on_each_member's_sign": {"agree": 2, "disagree": 0}, "on_each_pair's_order": {"agree": 1, "disagree": 0}, "mean_difference": -0.055, "mean_absolute_difference_as_percent_of_the_mean_size": 40.3, "mean_absolute_difference_in_changes_between_members_as_percent_of_their_mean_size": 125.0}}}, {"quantity": "the top's height over the separated reactants, with the site neutral, any molecule in the gas and any carrier at the band edge of Si, in eV", "methods_and_checks": ["Plane-wave PAW DFT, with waves that fade out about a cutoff of 510 eV and end at 561, the one k-point (¼, ¼, ¼) and 0.01 eV of Gaussian smearing. A learned potential proposed each route, and r²SCAN and HSE06 each relaxed its ends and its elastic band, unless a member's note says otherwise. The other hybrids are single points on HSE06's path, and the other functionals on r²SCAN's. Each member has its own lowest route, so the partner atoms can differ, as well as what the series changes. A route has a start and an end. Each is this route's own local minimum, with the reactants or the products side by side, and their lowest form can lie well under it. A site alone was relaxed once from the clean stack's structure, with no search for lower forms. Against 10 measured activation energies of H₂'s reaction with dangling bonds and of the H's loss, with zero-point terms, HSE06 was 0.35 eV off on average (16% of their size). That missed our marks, but beat predicting no change between like cases. The others' mean misses were: HISS 0.36 eV (17%), r²SCAN 0.39 eV (18%). At the Si and Ge of a channel, its barriers counted from H₂ in the gas were on average 0.33 eV too low (21%), and its energies to free an H atom 0.48 eV too high (18%). Some of the measured barriers count from H₂ dissolved in the oxide, which could move that first error by 0.1 eV (6%) either way. Those are all in Si, SiGe, SiC or SiO₂, and no other material's, passivant's or step's energy was checked."], "members": [{"member": "a dangling bond on Si, backed by three O, at H141, 2.6 Å into the amorphous SiO₂ from interface 1, Si(001) under SiO₂", "HSE06": 0.99, "HISS": 0.95, "r²SCAN": 0.82, "r²SCAN+rVV10": 0.61, "RPBE": 1.51}, {"member": "a dangling bond on Si, backed by two O and one Si, at H134, 0.9 Å into the amorphous SiO₂ from interface 1, Si(001) under SiO₂", "HSE06": 1.43, "HISS": 1.45, "r²SCAN": 1.18, "r²SCAN+rVV10": 0.97, "RPBE": 1.84}], "agreement": {"margin": 0.05, "all methods": {"on_each_member's_sign": {"agree": 2, "disagree": 0}, "on_each_pair's_order": {"agree": 1, "disagree": 0}}, "HISS against HSE06": {"on_each_member's_sign": {"agree": 2, "disagree": 0}, "on_each_pair's_order": {"agree": 1, "disagree": 0}, "mean_difference": -0.01, "mean_absolute_difference_as_percent_of_the_mean_size": 2.5, "mean_absolute_difference_in_changes_between_members_as_percent_of_their_mean_size": 13.6}, "r²SCAN against HSE06": {"on_each_member's_sign": {"agree": 2, "disagree": 0}, "on_each_pair's_order": {"agree": 1, "disagree": 0}, "mean_difference": -0.21, "mean_absolute_difference_as_percent_of_the_mean_size": 17.4, "mean_absolute_difference_in_changes_between_members_as_percent_of_their_mean_size": 18.2}, "r²SCAN+rVV10 against HSE06": {"on_each_member's_sign": {"agree": 2, "disagree": 0}, "on_each_pair's_order": {"agree": 1, "disagree": 0}, "mean_difference": -0.42, "mean_absolute_difference_as_percent_of_the_mean_size": 34.7, "mean_absolute_difference_in_changes_between_members_as_percent_of_their_mean_size": 18.2}, "RPBE against HSE06": {"on_each_member's_sign": {"agree": 2, "disagree": 0}, "on_each_pair's_order": {"agree": 1, "disagree": 0}, "mean_difference": 0.465, "mean_absolute_difference_as_percent_of_the_mean_size": 38.4, "mean_absolute_difference_in_changes_between_members_as_percent_of_their_mean_size": 25.0}}}]}